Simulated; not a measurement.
{"formula": "BaLaON", "space_group": "Pca2_1", "property": "infrared spectrum", "method": {"name": "r²SCAN, from the harmonic vibrations at Γ and the Born charges", "program": "dft", "known_error": "In our tests of r²SCAN on 200 measured infrared and Raman lines of 41 crystals, half of the frequencies were within 1.6% and nine in ten within 7%, soft ones worst, but no intensity was compared with a measurement."}, "notes": ["By symmetry, the optical modes are 12A2, seen in Raman spectra alone; and 11A1 + 11B1 + 11B2, seen in both Raman and infrared spectra.", "Only a few kinds of bond are examined in naming a mode's motion, so it may also stretch others.", "The lines are at their harmonic, transverse frequencies. Stability away from Γ wasn't calculated. Intensities are areas, averaged over directions and for a mole of the formula as it's written. A relative one has the largest as 100, and is null where symmetry forbids the line. Brackets give the direction of the field that is absorbed. Only the main shares of the kinetic energy are given.", "The remaining notes are on the crystal's structure and ground state.", "The gap in r²SCAN is typically 20 to 30% too narrow, by our tests."], "structure": {"cell": {"a": 7.524, "b": 8.709, "c": 5.713}, "sites": [["Ba", "4a", 0.084, 0.1315, 0], ["La", "4a", 0.0858, 0.6177, -0.0078], ["O", "4a", 0.068, 0.1403, 0.5288], ["N", "4a", 0.095, 0.6073, 0.5669]], "relaxed_in": "r²SCAN", "starting_structure": "a calculated one from the Open Quantum Materials Database"}, "values": {"infrared_active_lines": 33, "strongest_line_cm-1": 324, "its_intensity_km_per_mol": 1331, "total_intensity_km_per_mol": 4059, "highest_polar_longitudinal_frequency_cm-1": 525, "lines": [{"frequency_cm-1": 38, "symmetry": "B1 (∥ a)", "relative_intensity": 0, "raman_active": true, "kinetic_energy": "Ba 57%, La 32%"}, {"frequency_cm-1": 69, "symmetry": "A2", "relative_intensity": null, "raman_active": true, "kinetic_energy": "Ba 66%, La 24%"}, {"frequency_cm-1": 73, "symmetry": "B1 (∥ a)", "relative_intensity": 0, "raman_active": true, "kinetic_energy": "La 51%, Ba 40%"}, {"frequency_cm-1": 82, "symmetry": "B2 (∥ b)", "relative_intensity": 0, "raman_active": true, "kinetic_energy": "Ba 83%"}, {"frequency_cm-1": 82, "symmetry": "A1 (∥ c)", "relative_intensity": 0, "raman_active": true, "kinetic_energy": "Ba 61%, La 32%"}, {"frequency_cm-1": 83, "symmetry": "A2", "relative_intensity": null, "raman_active": true, "kinetic_energy": "Ba 63%, La 29%"}, {"frequency_cm-1": 87, "symmetry": "A1 (∥ c)", "relative_intensity": 0, "raman_active": true, "kinetic_energy": "Ba 65%, La 29%"}, {"frequency_cm-1": 89, "symmetry": "A2", "relative_intensity": null, "raman_active": true, "kinetic_energy": "Ba 75%, La 21%"}, {"frequency_cm-1": 108, "symmetry": "A1 (∥ c)", "relative_intensity": 0, "raman_active": true, "kinetic_energy": "Ba 89%"}, {"frequency_cm-1": 114, "symmetry": "B2 (∥ b)", "relative_intensity": 0, "raman_active": true, "kinetic_energy": "Ba 76%, La 20%"}, {"frequency_cm-1": 115, "symmetry": "B1 (∥ a)", "relative_intensity": 0, "raman_active": true, "kinetic_energy": "Ba 92%"}, {"frequency_cm-1": 129, "symmetry": "A1 (∥ c)", "relative_intensity": 0, "raman_active": true, "kinetic_energy": "La 80%"}, {"frequency_cm-1": 130, "symmetry": "A2", "relative_intensity": null, "raman_active": true, "kinetic_energy": "La 63%, Ba 27%"}, {"frequency_cm-1": 133, "symmetry": "B2 (∥ b)", "relative_intensity": 0, "raman_active": true, "kinetic_energy": "La 72%, Ba 22%"}, {"frequency_cm-1": 138, "symmetry": "A2", "relative_intensity": null, "raman_active": true, "kinetic_energy": "La 57%, Ba 40%"}, {"frequency_cm-1": 139, "symmetry": "B2 (∥ b)", "relative_intensity": 1, "raman_active": true, "kinetic_energy": "Ba 61%, La 35%"}, {"frequency_cm-1": 141, "symmetry": "B1 (∥ a)", "relative_intensity": 0, "raman_active": true, "kinetic_energy": "Ba 48%, La 48%"}, {"frequency_cm-1": 149, "symmetry": "A2", "relative_intensity": null, "raman_active": true, "kinetic_energy": "La 73%, Ba 21%"}, {"frequency_cm-1": 155, "symmetry": "A1 (∥ c)", "relative_intensity": 0, "raman_active": true, "kinetic_energy": "La 81%"}, {"frequency_cm-1": 162, "symmetry": "A1 (∥ c)", "relative_intensity": 23, "raman_active": true, "kinetic_energy": "O 91%"}, {"frequency_cm-1": 164, "symmetry": "B1 (∥ a)", "relative_intensity": 0, "raman_active": true, "kinetic_energy": "O 55%, La 39%"}, {"frequency_cm-1": 166, "symmetry": "B2 (∥ b)", "relative_intensity": 0, "raman_active": true, "kinetic_energy": "La 60%, O 30%"}, {"frequency_cm-1": 169, "symmetry": "A2", "relative_intensity": null, "raman_active": true, "kinetic_energy": "O 86%"}, {"frequency_cm-1": 174, "symmetry": "B2 (∥ b)", "relative_intensity": 0, "raman_active": true, "kinetic_energy": "O 63%, La 36%"}, {"frequency_cm-1": 185, "symmetry": "B1 (∥ a)", "relative_intensity": 0, "raman_active": true, "kinetic_energy": "La 54%, O 42%"}, {"frequency_cm-1": 230, "symmetry": "A1 (∥ c)", "relative_intensity": 3, "raman_active": true, "kinetic_energy": "O 79%"}, {"frequency_cm-1": 234, "symmetry": "B1 (∥ a)", "relative_intensity": 3, "raman_active": true, "kinetic_energy": "O 84%"}, {"frequency_cm-1": 238, "symmetry": "B2 (∥ b)", "relative_intensity": 0, "raman_active": true, "kinetic_energy": "N 60%, O 34%", "motion": "stretches La–N"}, {"frequency_cm-1": 245, "symmetry": "A2", "relative_intensity": null, "raman_active": true, "kinetic_energy": "N 50%, O 41%"}, {"frequency_cm-1": 260, "symmetry": "A1 (∥ c)", "relative_intensity": 42, "raman_active": true, "kinetic_energy": "N 57%, O 35%"}, {"frequency_cm-1": 261, "symmetry": "A2", "relative_intensity": null, "raman_active": true, "kinetic_energy": "N 65%, O 30%", "motion": "stretches La–N"}, {"frequency_cm-1": 267, "symmetry": "B2 (∥ b)", "relative_intensity": 0, "raman_active": true, "kinetic_energy": "N 66%, O 32%", "motion": "stretches La–N"}, {"frequency_cm-1": 270, "symmetry": "A1 (∥ c)", "relative_intensity": 39, "raman_active": true, "kinetic_energy": "N 79%, O 16%", "motion": "stretches La–N"}, {"frequency_cm-1": 271, "symmetry": "B1 (∥ a)", "relative_intensity": 3, "raman_active": true, "kinetic_energy": "O 45%, N 42%", "motion": "stretches La–O and La–N"}, {"frequency_cm-1": 292, "symmetry": "A2", "relative_intensity": null, "raman_active": true, "kinetic_energy": "O 61%, N 30%", "motion": "stretches La–O"}, {"frequency_cm-1": 295, "symmetry": "B2 (∥ b)", "relative_intensity": 71, "raman_active": true, "kinetic_energy": "O 82%", "motion": "stretches La–O"}, {"frequency_cm-1": 306, "symmetry": "A1 (∥ c)", "relative_intensity": 2, "raman_active": true, "kinetic_energy": "N 89%", "motion": "stretches La–N"}, {"frequency_cm-1": 306, "symmetry": "B1 (∥ a)", "relative_intensity": 2, "raman_active": true, "kinetic_energy": "N 77%, O 22%", "motion": "stretches La–N"}, {"frequency_cm-1": 324, "symmetry": "B1 (∥ a)", "relative_intensity": 100, "raman_active": true, "kinetic_energy": "N 81%", "motion": "stretches La–N"}, {"frequency_cm-1": 357, "symmetry": "A2", "relative_intensity": null, "raman_active": true, "kinetic_energy": "N 54%, O 45%"}, {"frequency_cm-1": 386, "symmetry": "B2 (∥ b)", "relative_intensity": 9, "raman_active": true, "kinetic_energy": "N 63%, O 33%"}, {"frequency_cm-1": 430, "symmetry": "B1 (∥ a)", "relative_intensity": 0, "raman_active": true, "kinetic_energy": "N 75%, O 25%", "motion": "stretches La–N"}, {"frequency_cm-1": 434, "symmetry": "A1 (∥ c)", "relative_intensity": 0, "raman_active": true, "kinetic_energy": "O 50%, N 47%", "motion": "stretches La–O"}, {"frequency_cm-1": 499, "symmetry": "A2", "relative_intensity": null, "raman_active": true, "kinetic_energy": "N 89%", "motion": "stretches La–N"}, {"frequency_cm-1": 510, "symmetry": "B2 (∥ b)", "relative_intensity": 3, "raman_active": true, "kinetic_energy": "N 88%", "motion": "stretches La–N"}]}, "ground_state": {"method": "r²SCAN", "program": "dft", "energy_above_hull_meV_per_atom": 52, "magnetic_order": "none"}, "notes_on_the_results": {"notes": ["The Born charges, as means over directions and each element's atoms, are 2.62 for Ba, 3.30 for La, −2.55 for O and −3.37 for N. A line's dipole needn't follow from the mean Born charges, since their principal values run from −3.80 to −2.51 for N."]}, "run_times": {"this_property": ["r²SCAN DFPT Γ-point phonons, permittivity and Born charges with their ground state (16 atoms, 60 k-points, further k-points of its own for the field's response): 1.8 min on 16 vCPUs (AMD EPYC)."]}}